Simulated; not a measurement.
{"film": "amorphous SrTiO₃", "guest": "Cs", "method": "Plane-wave PAW DFT in our DFT code, at Γ, in fixed periodic cells with one added atom of the guest. Many starts were proposed by a learned potential, and r²SCAN found every structure here, with a cutoff of 330 eV, coarse grids and a held total spin. Energies are single points at those structures, with a free spin and the program's search for lower electronic states, in r²SCAN, r²SCAN+rVV10 and PBEsol at 570 eV, and in HSE06 and DD-PBE0 at 510 eV. (The cutoffs are smooth, and the program's warnings quote their upper ends, 10% higher.) Another method may prefer another site, spin or path than r²SCAN's. DD-PBE0 is PBE0 with 1/ε∞ of exact exchange, here 0.26. A full shell with a wide gap was tested for a magnetic state only in r²SCAN. There is no spin–orbit coupling, and no thermal or zero-point term. A cell's highest filled and lowest empty Kohn–Sham levels are given where they lie at the guest, shifted for its images, which can put them outside the gap.", "cells": "The film is modelled by 6 periodic cells, with no surface, which were chosen from 8 for a low energy and a wide gap. First the learned potential PET-MAD-S 1.6 quenched them from the melt at a median rate of about 60 K/ps, with springs to keep hot anions from pairing. r²SCAN, in an earlier build of our DFT code, then aged each by keeping whichever of over 100 local disturbances lowered it, and r²SCAN+rVV10 relaxed it to zero stress. This record uses 2 of them.", "check_against_measurements": "We found no measured energy of solution or charge level to check these against. Ten ions' bonds in silica, two silicate glasses and As₂Se₃ were a mean of 3.7% from those in X-ray absorption, and mostly too long, which missed our mark of 3%. The measured ions have compensating charges nearby, which these lack, and six are in a glass of another composition.", "known_errors": "Cells scatter by a median 0.14 eV, and in 10 trials another seed's first search moved the stablest energy by a mean of 0.15 eV (each about 6% of a typical one), and at worst by 0.65 eV. In cells four times as large, 9 energies at charge +1 moved by a mean of 0.02 eV (about 1%), 16 at +2 by 0.10 eV (2%), and 10 at higher charges by 0.25 eV (5%), and at worst by 0.53 eV. About a tenth of charged sites have a potential that is centred away from the guest, and can be further off. VASP's r²SCAN, at the same structures, differed from 21 energies of solution by a mean of 0.04 eV (1.5%). A search twice as hard found a site over 0.1 eV lower for 16 of 81 charges, and ended that much higher for 3. Real films have rarer and deeper sites, and other defects, than a few small cells do, and their density may differ.", "film_alone": {"atoms_in_a_cell": {"O": 63, "Sr": 21, "Ti": 21}, "density_g_per_cm3": 4.22, "r²SCAN_permittivity_at_Γ_as_a_median_of_three_cells": {"static": 15.32, "optical": 3.8}, "gap_at_Γ_eV": {"r²SCAN": 3.57, "r²SCAN+rVV10": 3.56, "PBEsol": 3.17, "HSE06": 4.8, "DD-PBE0": 5.67}}, "definitions": "An energy of solution is that of moving one atom from its own crystal (bcc Cs, relaxed in each semilocal method on a dense mesh), or from the vacuum, to the lowest site found in a cell. Any electrons go to or from the middle of that method's gap. A real contact sets another Fermi level, and each eV higher adds the charge × 1 eV, so a negative energy needn't mean that the metal dissolves. A charge is the whole cell's, and needn't be the guest's oxidation state. Its images are corrected by Kumagai and Oba's scheme. Charges from 0 to +1 were tried. A learned potential relaxed over 100 starts in a cell, in its voids and its bonds, and at each charge r²SCAN relaxed the lowest few and some others. The guest replaces no atom, so a slow reaction with the film could end lower. A charge has values only if r²SCAN leaves no loose electron, hole or spin in the film in at least half of the cells, though the film's own bonds may take up or give a pair of electrons. A level under 0 or over the gap lies in a band. Two of the film's atoms count as bonded up to 0.33 Å over their covalent radii's sum, unless both are Si, Ge, B or P and they share two or more N, O or C neighbours. A bond is listed as broken or made only if their distance also changes by over 0.5 Å, and a metal's contacts with metals, Si or Ge aren't listed.", "stablest_charge_at_mid-gap": {"r²SCAN": "+1", "r²SCAN+rVV10": "+1", "PBEsol": "+1", "HSE06": "+1", "DD-PBE0": "+1"}, "its_mean_energy_of_solution_eV": {"from_its_crystal": {"r²SCAN": -1.1, "r²SCAN+rVV10": -1.51, "PBEsol": -1.14}, "from_the_free_atom": {"r²SCAN": -1.77, "r²SCAN+rVV10": -2.28, "PBEsol": -1.92, "HSE06": -1.52, "DD-PBE0": -1.59}}, "references'_moments_μB": {"the_free_atom": 1.0}, "methods_agree_on": {"the_sign_from_its_crystal": true, "the_sign_from_the_free_atom": true}, "by_charge": {"+1": {"mean_from_its_crystal_eV": {"r²SCAN": -1.1, "r²SCAN+rVV10": -1.51, "PBEsol": -1.14}, "mean_from_the_free_atom_eV": {"r²SCAN": -1.77, "r²SCAN+rVV10": -2.28, "PBEsol": -1.92, "HSE06": -1.52, "DD-PBE0": -1.59}, "r²SCAN_lowest_sites": {"cell 1": {"from_its_crystal_eV": -1.49, "charge_correction_in_that_eV": 0.15, "film's_bonds_changed": {"broken": {"Sr–O": 12, "Ti–O": 2}, "made": {"Sr–O": 11, "Ti–O": 2}}, "neighbours_Å": "O 2.77, O 2.89, O 2.90, O 2.97, O 3.00, O 3.09, O 3.31, Sr 3.46, O 3.55", "guest's_Bader_charge_e": 0.82, "cell's_moment_μB": 0, "atoms_within_3.6_Å_of_the_guest_xyz": "O -1.86 2.02 0.36; O 2.17 0.41 1.86; O -1.18 -2.07 -1.65; O 1.56 -1.87 -1.71; O -0.28 -2.87 0.82; O 2.29 1.04 -1.79; O -0.53 2.15 -2.46; Ti -2.08 -2.65 -0.02; Sr 2.42 2.47 0.20; O 0.58 3.05 1.72; Ti 2.91 -0.73 -1.97"}, "cell 2": {"from_its_crystal_eV": -0.7, "charge_correction_in_that_eV": 0.15, "film's_bonds_changed": {"broken": {"Ti–O": 1, "Sr–O": 5}, "made": {"Sr–O": 7}}, "neighbours_Å": "O 2.68, O 2.80, O 2.86, O 2.94, O 2.95, O 3.15, O 3.23, O 3.33, O 3.46", "guest's_Bader_charge_e": 0.83, "cell's_moment_μB": 0, "atoms_within_3.6_Å_of_the_guest_xyz": "O -0.66 -1.82 1.86; O 0.78 -1.43 -2.27; O -1.83 0.42 -2.15; O -0.56 2.36 1.67; O 2.21 1.30 1.46; O -2.87 1.12 0.66; O 3.05 -0.45 -0.96; O -2.83 -1.75 0.04; O 1.61 1.17 -2.84; Ti 1.04 2.05 2.60; Ti -3.15 -0.56 -1.48; Ti 2.33 -0.43 -2.70"}}}}, "charges_with_no_value": {"0": "In r²SCAN an electron lies in the film, away from the guest, in most or all of the cells."}, "run_times": ["the guest's starting places, by geometry alone, 2 runs: 6 to 7 s each on 4 vCPUs (AMD EPYC 9755).", "relaxations with a learned potential, and not DFT, 8 runs (106 atoms): 7 to 25 s each on one shared H100.", "relaxations at each charge, in r²SCAN at the searches' cutoff, in our DFT code, 2 runs (106 atoms): 39 to 42 s each on one H100.", "single points in r²SCAN, then r²SCAN+rVV10, then PBEsol, with the search for lower states, in our DFT code, 4 runs (105 to 106 atoms): 117 to 173 s each on 8 vCPUs (AMD EPYC, AMD EPYC 9755).", "single points in HSE06, then DD-PBE0, with the search for lower states, in our DFT code, 2 runs (105 atoms): 17 to 21 s each on one H200.", "single points in HSE06, then DD-PBE0, with the search for lower states, in our DFT code, 2 runs (106 atoms): 16 s each on one H100.", "relaxations of the film with the guest taken out, in r²SCAN at the searches' cutoff, in our DFT code, 2 runs (105 atoms): 56 to 74 s each on 4 vCPUs (AMD EPYC 9755).", "single points in r²SCAN, with the search for lower states, in our DFT code, 2 runs (105 atoms): 82 to 96 s each on 8 vCPUs (AMD EPYC 9755).", "the free atom in r²SCAN, in our DFT code (1 atoms): 30 s on 8 vCPUs (AMD EPYC).", "the free atom in r²SCAN+rVV10, in our DFT code (1 atoms): 37 s on 8 vCPUs (AMD EPYC).", "the free atom in PBEsol, in our DFT code (1 atoms): 22 s on 8 vCPUs (AMD EPYC).", "the free atom in HSE06, in our DFT code (1 atoms): 32 s on 8 vCPUs (AMD EPYC).", "the free atom in DD-PBE0, in our DFT code (1 atoms): 50 s on 8 vCPUs (AMD EPYC 9755).", "the guest's own crystal, relaxed in r²SCAN, in our DFT code (1 atoms): 26 s on 8 vCPUs (AMD EPYC).", "the guest's own crystal, relaxed in r²SCAN+rVV10, in our DFT code (1 atoms): 19 s on 8 vCPUs (AMD EPYC).", "the guest's own crystal, relaxed in PBEsol, in our DFT code (1 atoms): 12 s on 8 vCPUs (AMD EPYC)."]}